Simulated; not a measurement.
{"formula": "HoFeGe2", "space_group": "P2_1/m", "property": "Bader charges", "method": {"name": "r²SCAN, with Bader's analysis of the density", "program": "our DFT code", "known_error": "In our tests on ten compounds of lanthanides with 4f in the core, our DFT code's charge on the lanthanide was 0.03 to 0.08 e higher than VASP's, and no other element's differed by more."}, "notes": ["Sites are numbered by element in the order of the structure's list, and are given only where an element's atoms differ by 0.05 e or more.", "A Bader charge is not an oxidation state: in a salt it's usually smaller, and in an alloy it also counts how the atoms share the space.", "Our own script averages the atoms' charges, and gives any maximum of the density on a bond between two like atoms of a non-metal or metalloid to those atoms.", "Electrons between the atoms, as in an electride, count as an atom's unless the density has a maximum there.", "The remaining notes are on the crystal's structure and ground state.", "Ho is calculated as trivalent, with its 4f electrons held in the core, so their moment and levels are left out. Its PAW file is pslibrary's, regenerated with an added f projector that was set by agreement with VASP.", "r²SCAN puts the magnetic metals Cr, Fe and Co too low in energy beside many of their compounds, so one that has been made can seem unstable, most of all where that element is among its competing phases.", "r²SCAN can give a metal moments that are too large, or that the real one lacks, and can choose the wrong order."], "caution": "The crystal's structure or ground state is in some doubt; see the notes after the results.", "values": {"mean_charges_e": {"Ho": 1.6, "Fe": -0.21, "Ge": -0.7}, "charges_of_unlike_sites_e": {"Ge1": -0.88, "Ge2": -0.51}, "mean_basin_volumes_Å3": {"Ho": 16.9, "Fe": 13.6, "Ge": 20.8}}, "structure": {"cell": {"a": 4.304, "b": 4.171, "c": 8.246, "beta": 103.33}, "sites": [["Ho", "2e", 0.1435, 0.25, 0.2162], ["Fe", "2e", 0.3711, 0.25, 0.6231], ["Ge", "2e", 0.414, 0.25, 0.9054], ["Ge", "2e", 0.8018, 0.25, 0.4999]], "relaxed_in": "r²SCAN", "starting_structure": "a calculated one from the Materials Project"}, "ground_state": {"method": "r²SCAN", "program": "our DFT code", "energy_above_hull_meV_per_atom": 89, "magnetic_order_without_4f_moments": "antiferromagnetic"}, "notes_on_the_results": {"notes": ["The remaining notes are on the crystal's structure and ground state.", "The crystal's relaxation began in space group Cmcm with 8 atoms in the primitive cell, and didn't keep that symmetry.", "Against the structure on which the magnetic orders were first compared, the lowest one's relaxation strains the crystal by up to 3.4% and shifts atoms by up to 0.26 Å."]}, "run_times": {"this_property": ["Our DFT code, r²SCAN single point with Bader charges (16 atoms, 300 k-points, spin-polarised): 45 s on 16 vCPUs (AMD EPYC)."]}}